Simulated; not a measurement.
{"property": "XPS core-level shifts at a defect", "host": "zinc-blende BAs", "formula": "BAs", "space_group": "F-43m", "defect": "an interstitial H", "symbol": "H_i(-1)", "charge": -1, "series": ["Core-level shifts of the host's atoms around an interstitial guest in zinc-blende BAs"], "method": "Every value is calculated by DFT, and not measured, in the plane-wave PAW program VASP 6.6.1. The cell has 216 sites, on a lattice from r²SCAN in our DFT code, with one mean-value k-point, a cutoff of 320 eV and the PAW files As_GW, B_GW and H. The start is the lowest state of this charge in an earlier search of many sites, shapes and spins, in r²SCAN and HSE06. Its relaxation is in the meta-GGA r²SCAN, as a closed shell. That state's bonds, charges and core levels are used to choose at most three atoms, within 5.5 Å of the defect. On that structure, r²SCAN, the screened hybrid HSE06 and the GGA PBEsol give each one's binding energy as the difference of two total energies (ΔSCF), without and with a whole core hole. Its electron leaves the cell, the valence electrons relax, and the atoms and the other core electrons are held. The hole has no spin, and there is no spin–orbit coupling. Such an energy holds a constant of the PAW file, so only its shift is given, from a reference in the same supercell. Our own code aligns each cell with the perfect one by its far atoms' core levels, and takes out the potential of a charged defect's images, as Kumagai and Oba's point charges (Phys. Rev. B 89, 195205) in the crystal's calculated static permittivity. The warm-ups start from neutral atoms' density, which in a charged cell draws a harmless warning from VASP's mixer (BRMIX).", "definitions": "A positive shift is to a higher binding energy. It's that between two peaks of one sample, with one Fermi level, in the limit of few defects. A defect that moves the Fermi level also moves all the peaks together, which isn't counted. A charged defect's own potential is counted, with no screening by free carriers or by a nearby defect of the other sign. The initial-state part is from the Kohn–Sham core level in the ground state, and the screening part is the rest, which is negative where the electrons screen the hole better than at the reference. The final state is the one that an SCF with a closed shell reached, and there are no satellites, widths or intensities. Few atoms lie beside a dilute defect, so a shift doesn't show that its peak could be seen. A small v is a vacancy.", "lab_check": "This method missed its lab check, whose mark was a mean miss of 25%. On 36 shifts of a host's atom with one or two known bonds changed, r²SCAN's mean miss was 0.63 eV, or 56% of the measured shifts' mean size (59% in HSE06 and 52% in PBEsol). Of the 34 that were measured at 0.3 eV or more, it gave 33 the right sign and 1 almost no shift, but it gave the smaller shift of Si–H in silicon the wrong sign. All are lines of O, C, Si, Ge or As, so no metal's line was checked, and none was measured at a lone defect in a bulk crystal. They are of the same bond at a surface, at an interface or in a film, where its strain, screening and charge differ. Our shift was too large in 13 of the 14 where our defect was charged (mostly O–H), and too small in 15 of the 22 where it was neutral. On 6 shifts between two forms of a guest, mostly in heavily doped or implanted samples, r²SCAN's mean miss was 2.55 eV (89%), with every sign right. Most of that miss is from two shifts in SiO₂ between forms of opposite charge, which it made about 2.5 times too large.", "known_error": "In our tests in r²SCAN, a cell about twice as large moved 35 shifts at 16 charged defects by a mean 0.02 eV (1.5% of their mean size) and at most 0.08, and 12 shifts at 6 neutral ones by a mean 0.04 eV (6%) and at most 0.15, at a deep defect in silicon. A cutoff of 600 eV with harder PAW files for the light elements moved 20 shifts by a mean 0.01 eV (0.7%). Like atoms' core levels in the perfect cells differ by up to 0.04 eV, and mostly by under 0.01, so a shift of under 0.1 eV means little. Searching 61 defects again, with three times the random moves, found a lower state at 7 of their 183 stable charges (4%).", "notes": ["H has no core level.", "With one k-point, atoms that should be alike beside a deep defect in silicon can differ in their places and shifts, and the most shifted of them is the one given. This host has shown the same error.", "In our test on one pair of gas molecules, the frozen core of this PAW file for B made the B 1s shift 7% larger than all-electron ΔSCF's in PySCF.", "This PAW file for As freezes the shallow 3d shell that holds the hole, which can put its shifts off, above all beside O or F. "], "lines": [{"line": "B 1s", "atom": "B2", "which": "the B whose bonds the defect changes most, or one of several such, which is on or near a site of its own, 1.2 Å from the nearest part of the defect", "neighbours_in_r²SCAN": "1 H at 1.20 Å and 3 As at 2.02 Å", "against": "the line of B in the perfect crystal", "shift_eV": {"r²SCAN": -1.3, "HSE06": -1.33, "PBEsol": -1.25}, "agreement_between_methods": "The three methods agree on the sign. They span 0.08 eV, or 6% of their mean size.", "parts_in_r²SCAN_eV": {"initial_state": -1.42, "screening": 0.12}, "alignment_and_images_included_in_r²SCAN_eV": -0.28, "reference_sites_in_r²SCAN": [{"neighbours": "4 As at 2.07 Å"}]}, {"line": "As 3d", "atom": "As17", "which": "the As whose bonds the defect changes most, or one of several such, which is on or near a site of its own, 4.0 Å from the nearest part of the defect", "neighbours_in_r²SCAN": "3 B at 2.06 Å", "against": "the line of As in the perfect crystal", "shift_eV": {"r²SCAN": -1.65, "HSE06": -1.69, "PBEsol": -1.53}, "agreement_between_methods": "The three methods agree on the sign. They span 0.16 eV, or 10% of their mean size.", "parts_in_r²SCAN_eV": {"initial_state": -1.58, "screening": -0.07}, "alignment_and_images_included_in_r²SCAN_eV": -0.26, "reference_sites_in_r²SCAN": [{"neighbours": "4 B at 2.07 Å"}]}], "structure_in_r²SCAN": {"shape": "One H lies between the sites, with 1 B at 1.20 Å. Of the host's other atoms, these have drawn apart: As–B from 2.07 to 2.76 Å.", "largest_force_eV_per_Å": 0.03, "triplet_above_the_closed_shell_at_this_structure_and_k_point_eV": 1.63, "nearest_and_most_shifted_atoms": {"columns": "atom, x, y and z (Å from the defect's middle), and initial-state shift (eV; As 3d and B 1s) from its own site in the perfect crystal, or for one of the defect's own atoms from its reference", "rows": ["H1 0.000 0.000 0.000 –", "B2 -0.694 -0.694 0.694 -1.42", "B3 1.344 -1.122 -1.344 -0.43", "B4 -1.122 1.344 -1.344 -0.43", "B5 1.345 1.345 1.122 -0.43", "As6 0.152 0.152 2.325 -0.62", "As7 -2.325 0.152 -0.152 -0.62", "As8 0.152 -2.325 -0.152 -0.62", "As9 2.502 0.101 -0.101 -0.34", "As10 0.101 2.503 -0.101 -0.34", "As11 0.101 0.101 -2.503 -0.34", "B12 -1.096 -3.498 -1.296 -0.32", "B13 1.296 -3.498 1.097 -0.32", "B14 -3.498 -1.096 -1.296 -0.32", "B15 1.296 -1.096 3.498 -0.32", "B16 -1.096 1.296 3.498 -0.32", "As17 -2.287 -2.287 2.287 -1.58", "B18 -3.496 -3.496 1.135 -0.56", "B19 -3.496 -1.134 3.496 -0.56", "B20 -1.134 -3.496 3.496 -0.56"]}, "primitive_cell_Å": ["2.3922 -2.3922 0.0000", "-2.3922 0.0000 -2.3922", "2.3922 2.3922 0.0000"], "supercell_matrix": [[-3, 0, 3], [-3, 0, -3], [-3, -6, -3]], "nearest_image_Å": 14.4}, "run_times": ["r²SCAN relaxation in VASP, with core levels and a triplet's single point (217 atoms): 627 s on 16 vCPUs (AMD EPYC).", "r²SCAN relaxation of the perfect cell in VASP, with core levels (216 atoms): 388 s on 16 vCPUs (AMD EPYC).", "r²SCAN single point in VASP, and its Bader charges in critic2 (216 atoms): 219 s on 16 vCPUs (Intel Xeon).", "r²SCAN single points without a core hole and with each, in VASP, from a semilocal warm-up, 3 runs (216 to 217 atoms): 342 to 403 s each on 16 vCPUs (AMD EPYC, Intel Xeon).", "HSE06 single point without a core hole, in VASP, from a semilocal warm-up, 2 runs (216 to 217 atoms): 762 to 1,036 s each on 16 vCPUs (AMD EPYC, Intel Xeon).", "HSE06 single point with a core hole, in VASP, from a semilocal warm-up, 4 runs (216 to 217 atoms): 546 to 824 s each on 16 vCPUs (AMD EPYC, Intel Xeon).", "PBEsol single points without a core hole and with each, in VASP, from a semilocal warm-up, 3 runs (216 to 217 atoms): 157 to 235 s each on 16 vCPUs (AMD EPYC, Intel Xeon).", "PBEsol single point without a core hole, in VASP, from a semilocal warm-up (216 atoms): 89 s on 16 vCPUs (AMD EPYC)."]}